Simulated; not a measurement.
{"what": "The passage of one Zr atom through graphene with a six-atom hole (one ring) whose 6 rim atoms are replaced by N.", "series": ["Metals through graphene with a six-atom hole (one ring) whose 6 rim atoms are replaced by N (the metal changes)", "Zr through openings in graphene (the opening changes)"], "method": "Plane-wave PAW DFT in our DFT code, with a smooth cutoff about 510 eV, Gaussian smearing of 0.05 eV, a dipole correction and a search for lower electronic states at each minimum and top. Structures, and every value that names no other method, are from r²SCAN+rVV10 on a shifted 2×2 k-mesh, at its own lattice constant. The values of HSE06+rVV10, rev-vdW-DF2, RPBE are single points at those structures, and not their own minima or saddles. HSE06's rVV10 has our DFT code's own fitted damping. RPBE has no dispersion. Each value under energies includes the change that r²SCAN+rVV10 gave on a shifted 4×4 k-mesh. The periodic cell is neutral, with one guest, and the sheet free-standing, with no substrate, metal film or field. Energies are static, with no zero-point or thermal terms, and with collinear spin and no spin–orbit coupling.", "search": "The learned potential PET-MAD-S 1.6 proposed the structures: it dropped the atom on up to ten spots of each face (or of one, where they're alike) and put it at 16 random places in the sheet, all within 3.4 Å of the defect's middle. The minima and tops given here were then relaxed in r²SCAN+rVV10, with every atom free and the cell fixed, the tops by a climbing elastic band. The atom was also dropped into the widest channel in r²SCAN+rVV10 itself. The path is the lowest over all those hops, which may be joined through copies by symmetry. Hops that looked far lower than the highest weren't climbed. No path was tried on which the atom stays behind in place of one of the sheet's, so a lower route may exist.", "lab_check": "The barriers are unchecked, as we found no measured one for a metal's passage through a known opening. Against related measurements, mostly on supported sheets or bulk crystals, r²SCAN+rVV10 missed two of our marks. Taking a top under the free atom's energy plus 0.3 eV as passable, it gave 4 of 5 reported outcomes (3 of them inferred with DFT's help), but not the only one that was blocked, Au at bilayer silica. For K on graphene it gave a binding 46% (0.46 eV) stronger, and a height just over 7% lower, than those on graphite, against marks of 25% and 7%. It met our marks on 6 bond lengths in graphene's holes (1.2% off on average; 4 are EXAFS fits of N-doped carbon powders) and on adatoms' sites and magnetism (5 of 6 right, but not Co's site).", "known_errors": "The search can miss a lower path or minimum. A second one, with other random starts and twice the effort, moved 5 of 58 random cases' barriers by over 0.1 eV: one down by 0.4 eV (53%), and four up by 8 to 14%. Another learned potential led DFT to a barrier over 0.1 eV lower in 2 of 27 (by 4 to 5%), and to such a deeper minimum in 1 of 28 (by 7% of its binding). Cells about twice as large moved 10 barriers by 0.05 eV on average (1.5% of their mean, but 45% of the smallest), and their binding energies by up to 7%, though the cases that depend most on the k-mesh weren't among them. In 4 cases VASP, on the same structures, differed by up to 0.02 eV in the barrier (at most 8%) and up to 0.13 eV in the binding energy (29% of that one).", "definitions": "A minimum counts if the guest has pulled none of the sheet's atoms from its place and lies within 4.2 Å of the defect's axis, or else only where no other was found. A landing is the lowest such one that an atom dropped from that side relaxed into, which can lie within the sheet, or at which the proposed paths stopped at over 0.5 Å from the middle on that side, if the way from there has the same top. A barrier is the path's top over that landing, so it leaves out the energy to get away again afterwards. The binding energy is the free atom's and the empty sheet's, less that of the deepest minimum that counts, which needn't lie on the path. A height is over the sheet's middle plane, as that lies about the atom. The solid metal is hcp Zr.", "empty_sheet": {"cell": "C60N6", "unstrained_lattice_constant_A": 2.455, "faces_are_alike": true, "widest_straight_channel_radius_to_the_nuclei_A": 2.84, "buckling_A": 0.01, "cell_moment_muB": {"r²SCAN+rVV10": 0.0, "HSE06+rVV10": 0.0, "rev-vdW-DF2": 0.0, "RPBE": 0.0}, "work_function_of_the_upper_face_eV": 4.77, "about": "This is the lowest form that was found from starts near the plain cut. One whose atoms have hopped to other sites could be lower.", "largest_move_as_the_opening_relaxed_A": 0.07}, "free_atom_moment_muB": {"r²SCAN+rVV10": 4.0, "HSE06+rVV10": 4.0, "rev-vdW-DF2": 2.0, "RPBE": 2.0}, "outcome": "From above the atom relaxes as far as it does from below, so no barrier was found on the way in. What holds it back is the depth of its minimum. In r²SCAN+rVV10 the opening holds the atom 6.3 eV more tightly than the perfect sheet does, so getting away costs more than passing.", "energies": {"barrier_from_above_eV": {"r²SCAN+rVV10": 0.0}, "binding_energy_eV": {"r²SCAN+rVV10": 8.19, "HSE06+rVV10": 7.98, "rev-vdW-DF2": 8.45, "RPBE": 7.59}, "deepest_minimum_over_the_solid_metal_eV": {"r²SCAN+rVV10": -2.23}, "deepest_minimum_over_an_adatom_on_the_perfect_sheet_eV": {"r²SCAN+rVV10": -6.32, "HSE06+rVV10": -5.97, "rev-vdW-DF2": -6.3, "RPBE": -6.2}}, "agreement": {"binding_energy": "The 4 functionals span 0.86 eV (11% of r²SCAN+rVV10's value), and agree on the sign."}, "landing_from_above": {"height_A": 0.0, "nearest_neighbours_A": {"N": [2.21, 2.41, 2.61]}, "guest_hirshfeld_moment_muB": 1.37, "guest_bader_charge_e": 1.77, "largest_move_of_a_sheet_atom_A": 0.11, "cell_moment_muB": {"r²SCAN+rVV10": 2.0, "HSE06+rVV10": 2.0, "rev-vdW-DF2": 1.98, "RPBE": 1.99}, "work_function_of_the_upper_face_eV": 4.14}, "structures": {"about": "Cartesian positions in Å, from r²SCAN+rVV10, of the guest and of 24 of the sheet's atoms about its way.", "cell": [[14.728, 0.0, 0.0], [-7.364, 12.755, 0.0], [0.0, 0.0, 14.0]], "empty": ["C -1.16 3.50 0.00", "N 0.00 2.84 0.00", "C 2.45 -2.76 0.00", "N 2.46 -1.42 0.00", "N 2.46 1.42 -0.01", "C 3.62 0.74 -0.01", "C 1.16 3.50 -0.01", "C 2.45 2.76 -0.01", "C 3.62 -0.74 -0.01", "C -3.67 -3.53 0.00", "C -4.89 -1.41 0.00", "C -4.89 1.41 0.00", "C -3.62 0.74 0.01", "C -1.22 -4.94 0.01", "C -2.45 -2.76 0.01", "C -1.16 -3.50 0.01", "C -3.62 -0.74 0.01", "N -2.46 -1.42 0.01", "N -2.46 1.42 0.00", "C -3.66 3.53 0.00", "C -2.45 2.76 0.00", "C 1.22 -4.94 0.00", "N 0.00 -2.84 0.00", "C 1.16 -3.50 0.00"], "landing_from_above": ["Zr -0.53 -0.19 0.00", "C -1.18 3.48 0.00", "N 0.00 2.78 0.00", "C 2.43 -2.75 0.00", "N 2.43 -1.39 0.00", "N 2.44 1.41 0.00", "C 3.61 0.74 0.00", "C 1.17 3.47 0.00", "C 2.45 2.76 0.00", "C 3.60 -0.73 0.00", "C -3.65 -3.52 0.00", "C -4.88 -1.41 0.00", "C -4.88 1.40 0.00", "C -3.63 0.70 0.00", "C -1.23 -4.92 0.00", "C -2.43 -2.78 0.00", "C -1.20 -3.49 0.00", "C -3.64 -0.71 0.00", "N -2.39 -1.37 0.00", "N -2.39 1.34 0.00", "C -3.64 3.50 0.00", "C -2.42 2.74 0.00", "C 1.21 -4.90 0.00", "N -0.03 -2.75 0.00", "C 1.16 -3.46 0.00"]}, "run_times": ["relaxation with r²SCAN+rVV10 in our DFT code (2 atoms): 4 s on 8 vCPUs (AMD EPYC).", "starting structures, relaxed by the learned potential PET-MAD-S 1.6 (66 atoms): 56 s on 4 vCPUs (AMD EPYC).", "r²SCAN+rVV10 relaxations in our DFT code, with searches for lower electronic states, 8 runs (66 to 67 atoms): 69 to 671 s each on 16 vCPUs (AMD EPYC, AMD EPYC 9755, Intel Xeon).", "a search for resting places and paths, by the learned potential PET-MAD-S 1.6 (67 atoms): 187 s on 8 vCPUs (AMD EPYC).", "single points in our DFT code, with searches for lower electronic states, by r²SCAN+rVV10, rev-vdW-DF2, RPBE, 3 runs (1 to 67 atoms): 148 to 1,191 s each on 16 vCPUs (AMD EPYC, Intel Xeon).", "HSE06+rVV10 single point in our DFT code, started from r²SCAN+rVV10's, with searches for lower electronic states (67 atoms): 39 s on one H100.", "HSE06+rVV10 single point in our DFT code, started from r²SCAN+rVV10's, with searches for lower electronic states, 2 runs (1 to 66 atoms): 25 to 32 s each on one H200.", "r²SCAN+rVV10 single points of the free atom in our DFT code, from 2 starts of its spin, with searches for lower electronic states (1 atoms): 140 s on 8 vCPUs (AMD EPYC).", "rev-vdW-DF2 single points of the free atom in our DFT code, from 2 starts of its spin, with searches for lower electronic states (1 atoms): 121 s on 8 vCPUs (AMD EPYC).", "RPBE single points of the free atom in our DFT code, from 2 starts of its spin, with searches for lower electronic states (1 atoms): 100 s on 8 vCPUs (AMD EPYC).", "HSE06+rVV10 single points of the free atom in our DFT code, from 2 starts of its spin, with searches for lower electronic states (1 atoms): 246 s on 8 vCPUs (AMD EPYC).", "r²SCAN+rVV10 relaxation of the solid metal in our DFT code (2 atoms): 12 s on 8 vCPUs (AMD EPYC)."]}